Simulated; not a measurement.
{"formula": "SrAu2", "space_group": "Imma", "property": "surface energy and work function", "of": {"face": "(1 0 1)", "termination": "2 Au, with Sr at 1.24 Å beneath it as cut"}, "method": {"name": "r²SCAN on a slab", "program": "dft", "known_error": "In our r²SCAN tests, work functions were 0.2 eV too low on average and up to 0.7 (37 faces of 16 crystals), and five elements' mean surface energies within 21% of measurement; compounds' are untested."}, "notes": ["The surface stress is rough: in our test on one face of a metal, it went from 0.8 to 1.9 N/m with the mesh and the thickness.", "The cut breaks 22.3 Sr–Au (3.30 to 3.41 Å) and 11.1 Au–Au (2.77 Å) bonds per nm², for the two new faces together.", "The slab is bare and stoichiometric. A learned potential (PET-OMat) chose its cut and starting positions, from which r²SCAN relaxed it. A reconstruction may have been missed, and no other thickness was tried.", "The values leave out spin–orbit coupling."], "values": {"surface_energy_J_per_m2": 0.87, "work_function_eV": 4.3, "tensile_surface_stress_averaged_over_directions_N_per_m": 0.6, "outer_atoms_move_out_from_slab_middle_A": {"Au": -0.06}}, "structure": {"cell": {"a": 4.761, "b": 7.549, "c": 8.247}, "sites": [["Sr", "4e", 0, 0.25, 0.0365], ["Au", "8h", 0, 0.0418, 0.6638]], "relaxed_in": "r²SCAN", "starting_structure": "a measured one from the Crystallography Open Database", "slab": {"atoms": 24, "thickness_A": 16.5, "surface_cell": {"a": 6.08, "b": 6.08, "gamma": 103.2}}}, "ground_state": {"method": "r²SCAN", "program": "dft", "energy_above_hull_meV_per_atom": 0, "magnetic_order": "none"}, "notes_on_the_results": {"notes": ["Another cut of this face gives 0.92 J/m²."]}, "run_times": {"this_property": ["The learned potential PET-OMat, first guess at the structure, which DFT may not use (6 atoms): 12 s on 4 vCPUs (AMD EPYC).", "The learned potential PET-OMat, screening and relaxations of candidate slabs, 4 runs (at most 112 atoms): from 28 s (1 face) to 1.8 min (12 faces) on 16 vCPUs, summing to 3.4 min.", "r²SCAN relaxation in a fixed cell (18 atoms, 64 k-points, cell with vacuum, 4 steps): 2.2 min on 4 vCPUs (Intel Xeon Platinum 8259CL).", "r²SCAN relaxation in a fixed cell, 5 runs (cell with vacuum): from 29 s (24 atoms, 40 k-points, 4 steps) to 38 s (24 atoms, 36 k-points, 4 steps) on 16 vCPUs (AMD EPYC), summing to 2.7 min.", "r²SCAN single point, 3 runs: from 27 s (6 atoms, 12×12×12 k-mesh) to 99 s (18 atoms, 144 k-points, cell with vacuum) on 4 vCPUs, summing to 3.5 min.", "r²SCAN single point, 6 runs: from 20 s (6 atoms, 1,536 k-points) to 55 s (24 atoms, 96 k-points, cell with vacuum) on 16 vCPUs (AMD EPYC), summing to 3.8 min.", "Together these used 3.0 vCPU-hours.", "These runs were for 6 cuts of its faces together."]}}